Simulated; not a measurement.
{"formula": "Ba2YNbO6", "space_group": "Fm-3m", "property": "orbital make-up of the electronic states", "method": {"name": "r²SCAN, with Löwdin's projections of the states", "program": "our DFT code", "known_error": "In our tests on 61 crystals, our DFT code and VASP agreed within 0.05 eV on a centre and 1 point on a share nine times in ten, but another choice of orbitals often changes a share by 10 to 60% of itself, and typically moves a centre by 0.1 eV, or by 0.3 for an early metal's d and 0.7 for a metal's p."}, "notes": ["Our DFT code projects the states on free atoms' orbitals, made orthogonal by Löwdin's method, and our own script averages over energy, so counts and shares are approximate.", "A shell's centre is the mean energy of the middle 80% of its filled states, over all its element's atoms, and its marks are the means around their 10% and 90% points. Its count includes its share of the bonds, so a formally empty shell has one too.", "What a shell has below the lowest energy that is counted, as in the 2s bands of N, O and F, is left out, so its count can be short.", "Energies are from the valence-band top, and states are counted down to −12 eV, or −17 for Ba 5p. A shell may have gaps between its marks, so its centre is a mean and needn't be a level. Weight in a distant band can pull a mark far out, and the centre too.", "The shares of the highest filled and the lowest empty state are means over any states that are degenerate with them. Those within 0.3 eV can differ, since a flatter band nearby can outweigh that state.", "The rest of the states lies in shells that aren't named, such as most elements' outer s, or in no orbital, as between the atoms. Most metals' empty p shells aren't projected on, so their neighbours' counts and shares take in part of that weight.", "The empty d shell of Ba is projected on for the shares, and not for the counts.", "The d shells of Ba and Y are wide enough to take in part of the neighbours' states, so their weight in the filled states can be too high.", "These states are calculated without spin–orbit coupling, which would split Ba 5p.", "The remaining notes are on the crystal's structure and ground state.", "In a wide-gap oxide of Ti, V, Nb, Ta, Mo or W, the gap in r²SCAN is typically 0 to 15% below the measured edge of absorption, by our tests."], "values": {"filled_shells": {"Ba 5p": {"electrons_per_atom": 5.9, "centre_eV": -10.82, "lower_mark_eV": -11.0, "upper_mark_eV": -10.2}, "Y 4d": {"electrons_per_atom": 1.3, "centre_eV": -2.35, "lower_mark_eV": -5.6, "upper_mark_eV": -1.0}, "Nb 4d": {"electrons_per_atom": 2.6, "centre_eV": -3.21, "lower_mark_eV": -3.9, "upper_mark_eV": -2.7}, "O 2p": {"electrons_per_atom": 5.1, "centre_eV": -1.66, "lower_mark_eV": -3.4, "upper_mark_eV": -0.4}}, "shares_within_0.3_eV_of_the_valence_band_top_percent": {"O 2p": 97, "Ba 5d": 2, "the rest": 1}, "shares_within_0.3_eV_of_the_conduction_band_bottom_percent": {"Nb 4d": 60, "Y 4d": 21, "O 2p": 9, "Ba 5d": 8, "the rest": 2}, "shares_of_the_highest_filled_state_percent": {"O 2p": 99, "the rest": 1}, "shares_of_the_lowest_empty_state_percent": {"Nb 4d": 54, "Y 4d": 27, "Ba 5d": 9, "O 2p": 9, "the rest": 2}}, "structure": {"cell": {"a": 8.46}, "sites": [["Ba", "8c", 0.25, 0.25, 0.25], ["Y", "4a", 0, 0, 0], ["Nb", "4b", 0.5, 0.5, 0.5], ["O", "24e", 0.2641, 0, 0]], "relaxed_in": "r²SCAN", "starting_structure": "a measured one from the Crystallography Open Database"}, "ground_state": {"method": "r²SCAN", "program": "our DFT code", "energy_above_hull_meV_per_atom": 0, "magnetic_order": "none"}, "notes_on_the_results": {"notes": ["The highest energy at which Ba 5p holds most of the states is −10.61 eV, and the next band begins 6.55 eV above that."]}, "run_times": {"this_property": ["Our DFT code, r²SCAN single point with density of states, 2 runs (10 atoms, 5×5×5 k-mesh, 12×12×12 k-mesh for the density of states): 5 to 6 s each on 16 vCPUs.", "Of these, the runs added for the analysis of the shells used 96 vCPU-seconds.", "Of these, the runs added for the analysis of the band edges used 80 vCPU-seconds."]}}